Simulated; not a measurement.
{"title": "A matched pair for the selective deposition of HfO₂: Hf(NMe₂)₄, with SiMe₃(NMe₂) as the inhibitor, on hydroxylated Si and on HfO₂", "precursor": "Hf(NMe₂)₄ [tetrakis(dimethylamido)hafnium]", "inhibitor": "SiMe₃(NMe₂) [(dimethylamino)trimethylsilane]", "co-reactant": "H₂O [water]", "series": ["Selective deposition: Hf(NMe₂)₄ [tetrakis(dimethylamido)hafnium], after SiMe₃(NMe₂) [(dimethylamino)trimethylsilane], on two surfaces. The first is each member in turn, and the second is amorphous HfO₂ with 6.7 OH per nm²"], "method": "Plane-wave PAW DFT, on periodic slabs. Learned potentials quenched any glass and proposed the poses and paths, and r²SCAN+rVV10 refined the lowest, so it gives the structures, bond lengths and charges. The other functionals' energies are single points on those structures, with hybrids only where the slab has a gap. A lower pose or path may exist, and only a few sorts of first reaction were searched. On a layer those were up to three sorts at what is left of the surface, and one attack on the inhibitor.", "known_errors": "Such calculations failed our test of whether they predict a measured selectivity. A kinetic rule, which we fixed beforehand, turned their energies into a call of growth on one surface, on the other, or with no selectivity. It was right for 22 of 50 published cases (44%), where always saying “no selectivity” is right for 25. Of the 25 selective cases it got 6 and had 3 backwards, and it called 9 of the other 25 selective. Where all the functionals agreed it was right for 19 of 38. On 24 further cases it got 11, as does that same guess. This tests the slabs, the energies and that rule together, and says nothing of any one energy's accuracy. The simpler comparisons of rates that are given here weren't tested themselves, and neither they nor the methods' agreement should be read as a forecast of whether or where a film grows. Each surface is one small, ideal patch, which is taken to stay as it is. A rate is that of the most reactive site that was found, however scarce, so a face with few such sites can seem as reactive as one with many. Steps, grain boundaries, dirt, later reactions, the precursor's decomposition in the gas and the growth of nuclei are left out, so a ratio of first steps' rates isn't a film's selectivity. This method's transition states missed our check against measurements: r²SCAN+rVV10 put 18 of 19, mostly of small molecules on silicon and metals, lower against the gas than experiments do, and was off by 0.38 eV on average (76% of their mean size, or 3.7 decades in a rate at 250 °C), and rev-vdW-DF2 by 0.30 eV (59%). A second check judged r²SCAN+rVV10's mean errors by pass marks that we fixed beforehand. Its measurements are mostly of small molecules, and its desorptions mostly of weakly bound ones, near 200 K. The 55 free-energy barriers to desorption from metals were 22% off, mostly too high, which passes, but is no better than guessing one value for all (rev-vdW-DF2 was 30% off, mostly too low, and misses). Without Au and Ag r²SCAN+rVV10's error is 32%, which would miss. The 31 on bare oxides and graphite were 18% off, which passes (rev-vdW-DF2 was 29% off, and misses). The 20 prefactors of desorption were 1.5 decades off, mostly too high, which only just passes, but is no better than guessing one value for all. The 16 free-energy barriers to a first reaction on metals were 26% off, mostly too low, which misses (rev-vdW-DF2 was 26% off, mostly too low, and misses). The 14 free-energy barriers to a layer's decomposition on metals were 51% off, mostly too high, which misses, and is no better than guessing one value for all (rev-vdW-DF2 was 50% off, and misses). The worst was four times too high, in a perfect layer that left its fragments no free site, and 3 more layers gave no value. The 10 chances that a precursor reacts at a collision were 4.2 decades off, too high in 8, which misses, and is no better than guessing one value for all (rev-vdW-DF2 was 4.0 decades off, too high in 8, and misses). About half of those references are our estimates from the dose that saturates a face, whereas the calculation is for its best site. The 12 chances that H₂ or CH₄ reacts at a collision with a metal were 1.6 decades off, too high in 12, which passes (rev-vdW-DF2 was 1.0 decades off, too high in 10, and passes). The 43 full layers' densities were 27% off, which misses. On metals the outcome was right for 42 of 43 molecules that react on heating, and 18 of 27 that leave whole, which misses. Another 5 of its slowest cases hadn't ended. No rate was checked for a precursor of Mo, Ru or Hf, on a native oxide, or for any precursor on a layer.", "definitions": "Energies are electronic ones, in eV, with no zero-point term. A binding energy, a top and a reaction energy count from the surface and the molecule apart, and are negative where they lie lower. A reaction's top is its highest saddle, or what stands in for one, and its products may lie higher still. Its barrier is that top above the whole molecule's bound state, as it's given. No barrier was searched between that state and the gas or a path's start, so the desorption barrier is taken as the binding's size. A reaction's values are those of the site where its path was followed, and its product may lie lower at another. A table of the fastest reaction's rates takes each method's own fastest at each temperature. But on a layer each reaction's way in from the gas was followed too, and gives the top where it's the harder step. A layer's loss counts from the intact layer, with any co-reactant apart. It's that of one of the better-held molecules, so a weaker one may go sooner, and the last ones later. A method that has no value for it is given r²SCAN+rVV10's in the fates. Those and the uptakes are a freshly dosed layer's, before any co-reactant. A star marks what is bound to the surface, and ·H a molecule or ligand that has taken up a hydrogen.", "rates": {"about": "Rates are by transition-state theory, from each named method's energies on r²SCAN+rVV10's structures, with a value for each temperature. The spread is the range of the methods' logarithms. rev-vdW-DF2 and optB88-vdW are close kin, so their agreement shows little. Gases are ideal, with their translation, rigid rotation, symmetry number and spin. Calculated vibrations are r²SCAN+rVV10's harmonic ones, of the whole molecule and of the surface's light atoms that it engages. A small imaginary one counts as real, and any under 50 cm⁻¹ is raised to that. Estimated vibrations come from a rule of ours, which turns a gas's rigid motions into soft vibrations and is fitted to calculated ones, so their prefactors are only typical ones. On 919 calculated states, most of them outside that fit, it misses the free energy's thermal part by 12% on average (about 13-fold in a rate at 280 °C), and by far more with bulky ligands, so it's shifted to match a like calculated state where there is one. For a bulky precursor that is bonded or reacting on an insulator's layer, that shift instead comes from fits of ours to how tightly its structure is held, made on about 4,000 calculated states. With each face left out in turn, they miss those states' thermal part by 5% on average (about threefold in a rate at 250 °C). They're less sure in the most crowded states, and at a top that is no saddle. Every site is taken to cover 0.2 nm², to match the calculated one, to ignore its neighbours and to trap each molecule that strikes it while it's empty. Desorption follows from that by detailed balance. “At once” marks a constant over kT/h, about 10¹³ s⁻¹, where this theory fails and no spread is given. A reaction's rate is how fast an unreacted site is converted for good, if that were its only reaction. A product can fall back until its by-product leaves, or until a further step uses it up, which is assumed to take a second. Only the time that a site spends unreacted is counted, so a rate can exceed that step's. A layer's group that leaves as a molecule counts as lost only once it's in the gas. The rate includes the wait for a molecule, so it can't exceed the collisions, and methods that all reach that limit may still differ on the barrier. Tunnelling, other conformers and a weakly bound molecule's free gliding are left out, so the spread isn't the whole error. These are single steps on an ideal face, and not rates of growth.", "celsius": [150, 250, 350], "pressures_Pa": {"precursor": 10, "inhibitor": 100, "co-reactant": 100}}, "surfaces": {"hydroxylated Si": {"is": "Si(100)-(2×1), with one OH and one H on each dimer, and every OH on the same side of the row", "slab's_band_edges_from_the_vacuum_eV": {"r²SCAN+rVV10": {"highest_filled": -4.92, "lowest_empty": -3.38}, "HSE06-D3(BJ)": {"highest_filled": -5.22, "lowest_empty": -3.23}}}, "HfO₂": {"is": "amorphous HfO₂ with 6.7 OH per nm²", "note": "This is one patch of 1.2 nm² of one glass, whose sites differ from each other and from other patches'.", "slab's_band_edges_from_the_vacuum_eV": {"r²SCAN+rVV10": {"highest_filled": -5.69, "lowest_empty": -1.4}, "HSE06-D3(BJ)": {"highest_filled": -6.39, "lowest_empty": -1.07}}}}, "precursor_on_the_clean_surfaces": {"HfO₂": {"cell": "1.19 nm², 105 atoms before the gas, 1×1 k-points and 540 eV", "doubts": ["Some of these results are doubtful; see the notes after them."], "whole_molecule": {"held_by": "1 bond between its Hf and the face's O, 1 bond between its N and the face's Hf and 1 hydrogen bond between its N and the face's H", "shortest_distances_Å": {"its Hf to the face's O": 2.13, "its N to the face's Hf": 2.33, "its N to the face's H": 1.88}, "its_most_stretched_bond": "Hf–N, by 11%", "bader_charge_of_the_bound_molecule_e": 0.07, "binding_energy_eV": {"r²SCAN+rVV10": -2.19, "rev-vdW-DF2": -1.83, "optB88-vdW": -2.14, "HSE06-D3(BJ)": -2.18, "ωB97M-V": -2.24, "spread": "0.41 eV (19%)"}, "vibrations": "calculated", "desorption": {"log10_rate_constant_per_second": {"r²SCAN+rVV10": [-2.5, 2.2, 5.5], "rev-vdW-DF2": [1.7, 5.7, 8.3], "optB88-vdW": [-1.9, 2.7, 5.9], "HSE06-D3(BJ)": [-2.4, 2.3, 5.5], "ωB97M-V": [-3.2, 1.7, 5.0], "spread": [4.9, 4.0, 3.3]}}}, "fastest_reaction_by_r²SCAN+rVV10_at_250_C": {"equation": "O–H* + Hf(NMe₂)₄ → O–Hf(NMe₂)₃* + HNMe₂", "doubts": ["Some of these results are doubtful; see the notes after them."], "sort": "exchange of its NMe₂ with the face's O–H", "lengths_at_its_top_Å": {"O–H, parting": 1.1, "H–N, forming": 1.5, "Hf–O, forming": 2.56}, "desorption_barrier_of_the_by_product_eV": {"r²SCAN+rVV10": 1.08, "rev-vdW-DF2": 0.94, "optB88-vdW": 1.08, "HSE06-D3(BJ)": 0.92, "ωB97M-V": 1.17, "spread": "0.25 eV (23%)"}, "vibrations": "calculated and estimated", "notes_on_the_results": {"doubts": ["Another proposed path, which might be lower, came to nothing in DFT."]}}, "other_reactions": [{"equation": "Hf(NMe₂)₄ → HfC₈H₂₄N₄(H)*, with what it took from the face in brackets", "no_result": "DFT followed it, but its top, its product or its rate was unsound, so its values are left out. As calculated it wasn't clearly faster than those that are given, though it might be."}, {"equation": "Hf(NMe₂)₄ → Hf(NMe₂)₃* + NMe₂*", "no_result": "DFT followed it, but its top, its product or its rate was unsound, so its values are left out. As calculated it wasn't clearly faster than those that are given, though it might be."}], "notes_on_the_results": {"doubts": ["The face has rearranged under the bound molecule, in that 1 of its Hf–O bonds parted. The binding includes that, and no barrier to it was searched for."]}}, "hydroxylated Si": "It isn't given here."}, "inhibitor_on_the_clean_surfaces": {"hydroxylated Si": {"cell": "1.18 nm², 84 atoms before the gas, 2×2 k-points and 540 eV", "whole_molecule": {"held_by": "1 hydrogen bond between its N and the face's H", "shortest_distances_Å": {"its N to the face's H": 1.6}, "binding_energy_eV": {"r²SCAN+rVV10": -0.82, "rev-vdW-DF2": -0.81, "optB88-vdW": -0.96, "HSE06-D3(BJ)": -0.84, "ωB97M-V": -0.78, "spread": "0.18 eV (22%)"}, "vibrations": "calculated", "desorption": {"log10_prefactor_per_second_at_250_C": 17.9, "log10_rate_constant_per_second": {"r²SCAN+rVV10": [9.2, 10.9, 12.0], "rev-vdW-DF2": [9.3, 10.9, 12.0], "optB88-vdW": [7.5, 9.5, 10.8], "HSE06-D3(BJ)": [8.9, 10.6, 11.8], "ωB97M-V": [9.6, 11.2, 12.3], "spread": [2.1, 1.7, 1.5]}}}, "fastest_reaction_by_r²SCAN+rVV10_at_250_C": {"equation": "O–H* + SiMe₃(NMe₂) → O–SiMe₃* + HNMe₂", "sort": "exchange of its NMe₂ with the face's O–H", "lengths_at_its_top_Å": {"O–H, parting": 1.76, "H–N, forming": 1.03, "Si–O, forming": 2.25}, "reaction_energy_with_the_by_product_in_the_gas_eV": {"r²SCAN+rVV10": -0.95, "rev-vdW-DF2": -0.91, "optB88-vdW": -1.02, "HSE06-D3(BJ)": -1.03, "ωB97M-V": -0.99, "spread": "0.12 eV (13%)"}, "desorption_barrier_of_the_by_product_eV": {"r²SCAN+rVV10": 0.32, "rev-vdW-DF2": 0.31, "optB88-vdW": 0.42, "HSE06-D3(BJ)": 0.34, "ωB97M-V": 0.34, "spread": "0.11 eV (34%)"}, "vibrations": "calculated", "log10_prefactor_per_second_at_250_C": 11.4}, "other_reactions": [{"equation": "Si–H* + SiMe₃(NMe₂) → Si–SiMe₃* + HNMe₂", "r²SCAN+rVV10": {"reaction_energy_with_the_by_product_in_the_gas_eV": 0.09}}]}, "HfO₂": {"cell": "1.19 nm², 105 atoms before the gas, 1×1 k-points and 540 eV", "whole_molecule": {"held_by": "1 bond between its N and the face's Hf", "shortest_distances_Å": {"its N to the face's Hf": 2.73}, "its_most_stretched_bond": "Si–N, by 4%", "bader_charge_of_the_bound_molecule_e": 0.02, "binding_energy_eV": {"r²SCAN+rVV10": -1.17, "rev-vdW-DF2": -0.89, "optB88-vdW": -1.18, "HSE06-D3(BJ)": -1.27, "ωB97M-V": -1.31, "spread": "0.42 eV (36%)"}, "vibrations": "calculated", "desorption": {"log10_prefactor_per_second_at_250_C": 19.3, "log10_rate_constant_per_second": {"r²SCAN+rVV10": [6.9, 9.3, 10.9], "rev-vdW-DF2": [10.4, 12.1, "at once"], "optB88-vdW": [6.9, 9.3, 10.9], "HSE06-D3(BJ)": [5.8, 8.4, 10.1], "ωB97M-V": [5.3, 8.0, 9.8], "spread": [5.1, 4.1, null]}}}, "fastest_reaction_by_r²SCAN+rVV10_at_250_C": {"equation": "O–H* + SiMe₃(NMe₂) → O–SiMe₃* + HNMe₂", "sort": "exchange of its NMe₂ with the face's O–H", "lengths_at_its_top_Å": {"O–H, parting": 1.67, "H–N, forming": 1.04, "Si–O, forming": 1.85}, "reaction_energy_with_the_by_product_in_the_gas_eV": {"r²SCAN+rVV10": -0.96, "rev-vdW-DF2": -0.85, "optB88-vdW": -0.94, "HSE06-D3(BJ)": -1.02, "ωB97M-V": -0.95, "spread": "0.17 eV (18%)"}, "desorption_barrier_of_the_by_product_eV": {"r²SCAN+rVV10": 0.95, "rev-vdW-DF2": 0.84, "optB88-vdW": 1.01, "HSE06-D3(BJ)": 0.97, "ωB97M-V": 0.93, "spread": "0.17 eV (18%)"}, "vibrations": "calculated", "log10_prefactor_per_second_at_250_C": 11.8}, "other_reactions": [{"equation": "SiMe₃(NMe₂) → SiMe₃* + NMe₂*, with further changes of bonds", "doubts": ["Some of these results are doubtful; see the notes after them."], "r²SCAN+rVV10": {"reaction_energy_eV": -1.41}, "notes_on_the_results": {"doubts": ["Bonds other than its own changed too, and the energies include that.", "Its reaction energy is that of a lower form of the product, to which no way was calculated."]}}]}}, "inhibitor_layers": {"hydroxylated Si": {"form": "a layer of SiC₃H₉ from SiMe₃(NMe₂), held by Si–O bonds, in place of some of the face's H (SiMe₃(NMe₂) + H* → SiC₃H₉* + C₂H₇N)", "molecules_in_the_cell": 4, "molecules_per_nm2": 3.4, "height_Å": 3.6, "bonds_to_the_face": {"Si–O": {"for_each_molecule": 1.0, "mean_Å": 1.66}}, "share_of_the_face_hidden_from_above": 0.88, "widest_opening_from_above_Å": 1.7, "widest_opening_with_one_missing_Å": 4.4, "energy_of_adding_the_first_eV": {"r²SCAN+rVV10": -0.95, "rev-vdW-DF2": -0.91, "optB88-vdW": -1.02, "HSE06-D3(BJ)": -1.03, "ωB97M-V": -0.99, "spread": "0.12 eV (13%)"}}, "HfO₂": {"height_Å": 3.5, "bonds_to_the_face": {"Si–O": {"for_each_molecule": 1.0, "mean_Å": 1.66}}, "share_of_the_face_hidden_from_above": 0.76, "widest_opening_from_above_Å": 3.5, "widest_opening_with_one_missing_Å": 5.1, "face's_protons_left_in_the_cell": {"O–H": 5}, "energy_of_adding_the_first_eV": {"r²SCAN+rVV10": -1.02, "rev-vdW-DF2": -0.89, "optB88-vdW": -1.01, "HSE06-D3(BJ)": -1.08, "ωB97M-V": -1.03, "spread": "0.19 eV (19%)"}, "loss_by_heat": {"equation": "C₃H₉OSi* + H* → C₃H₁₀OSi", "note": "In r²SCAN+rVV10 its top is crossed far faster than this, and the rate is set by the escape of what leaves.", "reaction_energy_with_the_by_product_adsorbed_eV": {"r²SCAN+rVV10": 0.79, "rev-vdW-DF2": 0.72, "optB88-vdW": 0.72, "HSE06-D3(BJ)": 0.78, "ωB97M-V": 0.82, "spread": "0.10 eV (13%)"}, "reaction_energy_with_the_by_product_in_the_gas_eV": {"r²SCAN+rVV10": 2.28, "rev-vdW-DF2": 2.02, "optB88-vdW": 2.25, "HSE06-D3(BJ)": 2.31, "ωB97M-V": 2.36, "spread": "0.34 eV (15%)"}, "vibrations": "calculated", "log10_rate_per_molecule_per_second": {"r²SCAN+rVV10": [-7.8, -2.8, 0.5], "rev-vdW-DF2": [-4.7, -0.3, 2.6], "optB88-vdW": [-7.4, 0.8], "HSE06-D3(BJ)": [-8.2, -3.1, 0.3], "ωB97M-V": [-8.7, -3.6, -0.1]}}, "loss_by_H₂O": {"equation": "C₃H₉OSi* + H₂O → C₃H₁₀OSi + OH*", "reaction_energy_with_the_by_product_in_the_gas_eV": {"r²SCAN+rVV10": 0.47, "rev-vdW-DF2": 0.45, "optB88-vdW": 0.6, "HSE06-D3(BJ)": 0.62, "ωB97M-V": 0.55, "spread": "0.17 eV (36%)"}, "vibrations": "calculated", "log10_rate_per_molecule_per_second": {"r²SCAN+rVV10": [0.6, 1.0, 1.1], "rev-vdW-DF2": [0.1, 0.3, 0.5], "optB88-vdW": [0.1, 0.5, 0.7], "HSE06-D3(BJ)": [-0.7, -0.3, 0.0], "ωB97M-V": [-0.4, 0.3, 0.5], "spread": [1.3, 1.3, 1.1]}}}}, "precursor_on_a_full_layer": {"hydroxylated Si": {"cell": "1.18 nm², with 132 atoms in the slab and its layer, 2×2 k-points and a cutoff of 540 eV", "not_searched": ["The layer leaves no site for exchange of its NMe₂ with the face's O–H."], "whole_molecule": {"held_by": "no bond or hydrogen bond, going by distances", "shortest_distances_Å": {"its Hf to an inhibitor's H": 3.31}, "height_of_its_Hf_above_the_undisturbed_layer's_highest_heavy_atom_Å": 3.8, "binding_energy_eV": {"r²SCAN+rVV10": -0.58, "rev-vdW-DF2": -0.52, "optB88-vdW": -0.8, "HSE06-D3(BJ)": -0.62, "ωB97M-V": -0.67, "spread": "0.28 eV (48%)"}, "vibrations": "estimated", "desorption": {"log10_rate_constant_per_second": {"r²SCAN+rVV10": ["at once", "at once", "at once"], "rev-vdW-DF2": ["at once", "at once", "at once"], "optB88-vdW": [10.9, 12.5, "at once"], "HSE06-D3(BJ)": ["at once", "at once", "at once"], "ωB97M-V": [12.5, "at once", "at once"]}}}}, "HfO₂": {"note": "These take the layer as given, though r²SCAN+rVV10 doesn't show it to stay at 350 °C.", "cell": "1.19 nm², with 141 atoms in the slab and its layer, 1×1 k-points and a cutoff of 540 eV", "not_searched": ["The clean face's reaction Hf(NMe₂)₄ → Hf(NMe₂)₃* + NMe₂* wasn't searched here."], "whole_molecule": {"held_by": "no bond or hydrogen bond, going by distances", "shortest_distances_Å": {"its N to an inhibitor's H": 2.48}, "height_of_its_Hf_above_the_undisturbed_layer's_highest_heavy_atom_Å": 0.6, "bader_charge_of_the_bound_molecule_e": 0.01, "binding_energy_eV": {"r²SCAN+rVV10": -0.94, "rev-vdW-DF2": -0.76, "optB88-vdW": -1.22, "HSE06-D3(BJ)": -1.06, "ωB97M-V": -1.1, "spread": "0.46 eV (49%)"}, "vibrations": "estimated", "desorption": {"log10_prefactor_per_second_at_250_C": 19.1, "log10_rate_constant_per_second": {"r²SCAN+rVV10": [9.2, 11.1, 12.4], "rev-vdW-DF2": [11.4, 12.9, "at once"], "optB88-vdW": [5.9, 8.5, 10.1], "HSE06-D3(BJ)": [7.8, 10.0, 11.4], "ωB97M-V": [7.3, 9.6, 11.1], "spread": [5.5, 4.4, null]}}}, "fastest_reaction_by_r²SCAN+rVV10_at_250_C": {"equation": "Hf(NMe₂)₄ → HfC₈H₂₄N₄(H)*, with what it took from the face in brackets", "doubts": ["Some of these results are doubtful; see the notes after them."], "sort": "a reaction in which the face's O–H bond parts", "lengths_at_its_top_Å": {"O–H, parting": 1.2, "N–H, forming": 1.34}, "reaction_energy_eV": {"r²SCAN+rVV10": -0.79, "rev-vdW-DF2": -0.58, "optB88-vdW": -1.09, "HSE06-D3(BJ)": -0.82, "ωB97M-V": -0.91, "spread": "0.51 eV (65%)"}, "vibrations": "calculated and estimated", "log10_prefactor_per_second_at_250_C": 10.8, "notes_on_the_results": {"doubts": ["By r²SCAN+rVV10 at 250 °C its product mostly falls back, so its rate rests on the assumed further step, and would be higher if that is quicker.", "Its product has a HfC₈H₂₅N₄ with no bond to the face or the layer. Whether that would stay wasn't calculated."]}}, "other_reactions": [{"equation": "O–H* + Hf(NMe₂)₄ → O–Hf(NMe₂)₃* + HNMe₂", "doubts": ["Some of these results are doubtful; see the notes after them."], "notes_on_the_results": {"doubts": ["The search drew one of the face's own O atoms 2.1 Å up in the products, and the energies include that. No barrier to that was calculated.", "Other bonds changed too, or an inhibitor was pushed up, and the energies include that."]}}, {"equation": "O–[C₃H₉Si]* + Hf(NMe₂)₄ → O–Hf(NMe₂)₃* + [C₃H₉Si]NMe₂, where the inhibitor's group is in square brackets", "doubts": ["Some of these results are doubtful; see the notes after them."], "notes_on_the_results": {"doubts": ["Its saddle wasn't followed down to the reactants and the products.", "Other bonds changed too, or an inhibitor was pushed up, and the energies include that."]}}]}}, "precursor_on_a_layer_with_one_molecule_missing": {"hydroxylated Si": {"cell": "1.18 nm², with 120 atoms in the slab and its layer, 2×2 k-points and a cutoff of 540 eV", "whole_molecule": {"held_by": "no bond or hydrogen bond, going by distances", "shortest_distances_Å": {"its H to an inhibitor's H": 2.23}, "height_of_its_Hf_above_the_undisturbed_layer's_highest_heavy_atom_Å": 2.0, "binding_energy_eV": {"r²SCAN+rVV10": -0.83, "rev-vdW-DF2": -0.78, "optB88-vdW": -1.14, "HSE06-D3(BJ)": -0.9, "ωB97M-V": -0.94, "spread": "0.36 eV (43%)"}, "vibrations": "estimated", "desorption": {"log10_prefactor_per_second_at_250_C": 19.1, "log10_rate_constant_per_second": {"r²SCAN+rVV10": [10.5, 12.2, "at once"], "rev-vdW-DF2": [11.1, 12.6, "at once"], "optB88-vdW": [6.8, 9.2, 10.8], "HSE06-D3(BJ)": [9.8, 11.6, 12.8], "ωB97M-V": [9.2, 11.1, 12.4], "spread": [4.3, 3.4, null]}}}, "other_reactions": [{"doubts": ["Its top is a structure with a sum of its reacting bonds' lengths held where, in DFT's own scan along that, the force on its spring changed sign.", "Some of these results are doubtful; see the notes after them."], "notes_on_the_results": {"doubts": ["Its top is a constrained structure, and no saddle.", "Other bonds changed too, or an inhibitor was pushed up, and the energies include that."]}}]}, "HfO₂": {"note": "These take the layer as given, though r²SCAN+rVV10 doesn't show it to stay at 350 °C.", "cell": "1.19 nm², with 129 atoms in the slab and its layer, 1×1 k-points and a cutoff of 540 eV", "not_searched": ["The clean face's reaction Hf(NMe₂)₄ → Hf(NMe₂)₃* + NMe₂* wasn't searched here."], "whole_molecule": {"held_by": "no bond or hydrogen bond, going by distances", "shortest_distances_Å": {"its H to the face's Hf": 2.69}, "height_of_its_Hf_above_the_undisturbed_layer's_highest_heavy_atom_Å": 0.2, "bader_charge_of_the_bound_molecule_e": 0.01, "binding_energy_eV": {"r²SCAN+rVV10": -1.04, "rev-vdW-DF2": -0.9, "optB88-vdW": -1.33, "HSE06-D3(BJ)": -1.25, "ωB97M-V": -1.15, "spread": "0.43 eV (41%)"}, "vibrations": "estimated", "desorption": {"log10_prefactor_per_second_at_250_C": 19.1, "log10_rate_constant_per_second": {"r²SCAN+rVV10": [8.1, 10.2, 11.6], "rev-vdW-DF2": [9.7, 11.5, 12.7], "optB88-vdW": [4.6, 7.4, 9.3], "HSE06-D3(BJ)": [5.6, 8.2, 9.9], "ωB97M-V": [6.8, 9.1, 10.7], "spread": [5.1, 4.1, 3.4]}}}, "other_reactions": [{"doubts": ["Its top is a structure with a sum of its reacting bonds' lengths held where, in DFT's own scan along that, the force on its spring changed sign.", "Some of these results are doubtful; see the notes after them."], "notes_on_the_results": {"doubts": ["Its top is a constrained structure, and no saddle.", "Other bonds changed too, or an inhibitor was pushed up, and the energies include that."]}}]}}, "comparison": {"about": "These are calculated steps on ideal slabs, and no forecast of whether or where a film grows, even where the methods agree. A rule that we built on such steps called 22 of 50 published cases of selective deposition rightly (44%), where always saying “no selectivity” gets 25. What follows comes from the same states as the rates above. The precursor's uptake is how often an empty site gains it for at least a second. Where the bound molecule stays that long, every collision is assumed to count, less any that a calculated saddle before that state turns back. Otherwise it's the collisions times the chance of its likeliest reaction that leaves its central atom there. It has a range where a product can fall back or carry that atom off, or where the whole molecule, if it ignored its neighbours, would fill most sites but leaves within a second, as the further step that uses that state up takes a second or no time. Where r²SCAN+rVV10 has a by-product leave within that second, its calculated exit is the further step, and gives no range. By our own criterion the inhibitor stays where a lone molecule takes the layer's form within 100 s at 100 Pa, and then can't return to the gas within a second. A form that loses an H to a metal, or an acidic one to a bare metallic nitride's N or a metal's adsorbed O (whose hop to the metal is assumed), stays instead unless it's over 0.2 eV uphill in free energy, with that H adsorbed or gone as H₂ at 0.1 Pa, and always where we lack the H's energy. The layer is then taken to be complete, unless heat removes one of its molecules, or takes one over the top of a scission on a metal (other than a β hydrogen's), within a second, which may only thin it, and the precursor then has no rate. Nor has it where a form that wouldn't last crosses such a top, or loses one of two fragments other than H, sooner than it returns to the gas. Otherwise, where no form stays the surface is taken to be clean, though a few molecules may still break there, and where only another form does, whose layer wasn't calculated, the precursor has no rate. A layer is full by our own cut-off on what a further molecule gains, and a missing molecule's site is as it was before the inhibitor came. Further bonds, cross-links and reactions of a molecule's leftover ligands are left out, and only a few sorts of loss were searched. A form that has given off a by-product is assumed not to return, though on a hydroxylated oxide it might, by taking a neighbouring OH's proton.", "the_inhibitor's_fate": {"hydroxylated Si": {"note": "These leave out its decomposition, which has no calculated rate.", "r²SCAN+rVV10": ["stays", "stays", "stays"], "rev-vdW-DF2": ["stays", "stays", "stays"], "optB88-vdW": ["stays", "stays", "stays"], "HSE06-D3(BJ)": ["stays", "stays", "stays"], "ωB97M-V": ["stays", "stays", "stays"]}, "HfO₂": {"r²SCAN+rVV10": ["stays", "stays", "thins or decomposes"], "rev-vdW-DF2": ["stays", "stays", "thins or decomposes"], "optB88-vdW": ["stays", "stays", "thins or decomposes"], "HSE06-D3(BJ)": ["stays", "stays", "thins or decomposes"], "ωB97M-V": ["stays", "stays", "stays"]}}, "at_250_C": {"the inhibitor": "By r²SCAN+rVV10, on hydroxylated Si the inhibitor stays, and on HfO₂ it stays. On hydroxylated Si no rate is given for the layer's loss by heat or H₂O. On HfO₂ heat removes a better-held molecule of the layer in about 10^3 s (C₃H₉OSi* + H* → C₃H₁₀OSi, +2.3 eV). What that leaves can differ from the calculated gap. On HfO₂ H₂O removes a better-held molecule of the layer in about 10^-1 s (C₃H₉OSi* + H₂O → C₃H₁₀OSi + OH*, +0.5 eV). What that leaves can differ from the calculated gap. On HfO₂ one more molecule would still lower the free energy, by about 0.8 eV, so a real layer is probably denser, and may block better. The film's own surface is like HfO₂, so in this model further doses of the inhibitor would fare on the film as they do there."}}, "run_times": {"about": "Measured hours of all the calculations that this pair draws on, most of which other records share. A card is a GPU.", "programs": ["dft", "dft", "PET-MAD-S 1.6.0", "dft-python", "simple-dftd3 1.7"], "r²SCAN+rVV10": {"core_hours": 581.39}, "rev-vdW-DF2": {"core_hours": 45.32}, "optB88-vdW": {"core_hours": 43.77}, "HSE06-D3(BJ)": {"core_hours": 113.44, "card_hours": 0.41}, "ωB97M-V": {"core_hours": 342.22, "card_hours": 0.89}, "searches, and other runs": {"core_hours": 568.46, "card_hours": 0.35}}}